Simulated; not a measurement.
{"material": "amorphous SiO₂/largely crystalline HfO₂ with an oxide layer of 75% Nd and 25% Mo", "family": "dipole layers between amorphous silica and largely crystalline hafnia", "design": {"dopant": "Nd", "codopant": "Mo", "share": 25}, "added_cations_1e14_per_cm2": {"Mo": 1.81, "Nd": 5.44}, "method": "Learned potentials made this structure. NEP89 quenched the two films, and PET-MAD relaxed them, and then, with every mass set to 25 u, melted the middle of the stack at 5000 K, held it at 3200 K for 4.5 ps, cooled it to 1400 K in 9 ps and then to 100 K, and relaxed it. r²SCAN in our DFT code at 500 eV (PAW, Γ point, dipole correction) then relaxed it for up to 12 steps, towards 0.12 eV/Å. Atoms tagged 0 stayed where the potentials put them, and those tagged 2 moved as one body. The undoped stacks' and crystalline oxides' values were calculated beforehand in our DFT code, with the same PAW files. A threshold shift is the vacuum step of a blank, which is the same stack with a layer of HfO₂, less this stack's. The learned potential is poor for open 4f shells, so it melted La in place of Nd, and only the DFT relaxation tells the two apart. There Nd is trivalent, with its 4f electrons held in the core, so their levels are left out of the gap.", "check_against_measurements": "This method missed its check: for six elements, differences between mean shifts were 0.32 V off, where 0.25 was allowed and predicting no change gives 0.44. That supports a large change's direction, and not its size. The other quantities are unchecked. No measured shift was compared for Mo. No measured shift was compared for Nd.", "limits": "There is no silicon channel, gate metal or fixed charge, and the layer was put at the interface by hand. The potentials have no explicit long-range electrostatics. PET-MAD's energies favour large dipoles more than r²SCAN's do, so it probably exaggerates differences between layers. The slab's free faces can set its gap. The melt's height is fixed by an assumed volume for each oxide, which the added thickness mostly repeats.", "note": "This is one small glass. Its step scatters from glass to glass by 0.6 to 1.2 V, depending on the layer, so only the mean of many is a prediction. A state's shares are as our DFT code divides it among the atoms, and another division would give other shares.", "caution": "Some of these results are doubtful; see the notes after them.", "zero_of_the_shifts": "The blank only adds HfO₂ to HfO₂, which should shift nothing, yet its vacuum step lies 0.26 ± 0.05 V from that of the stack with no layer, for an unknown cause. So the zero of these shifts is unsure by about that much, and those from the blank were mostly more negative than the measured ones.", "threshold_shift_of_all_cells_V": {"mean": -0.444, "standard_error": 0.076, "cells": 126, "mean_from_the_stack_with_no_layer": -0.181}, "r2SCAN": {"vacuum_step_hafnia_less_silica_eV": -1.603, "slab_gap_eV": 2.855, "highest_filled_state_shares": {"O": 0.95, "Si": 0.0, "Hf": 0.05, "Nd": 0.0, "Mo": 0.0}, "lowest_empty_state_shares": {"O": 0.4, "Si": 0.0, "Hf": 0.01, "Nd": 0.03, "Mo": 0.56}, "threshold_shift_V": 0.141, "largest_force_left_eV_per_angstrom": 0.114, "dopants": {"Mo": {"effective_coordination_number": 3.9, "oxygen_bond_angstrom": 1.781, "share_of_its_oxygens_on_Si": 0.33, "share_of_its_oxygens_on_Hf": 0.0}, "Nd": {"effective_coordination_number": 5.89, "oxygen_bond_angstrom": 2.406, "share_of_its_oxygens_on_Si": 0.39, "share_of_its_oxygens_on_Hf": 0.43}}, "Si_O_Si_bridges": 42, "oxygens_on_one_Si": 12, "O_O_bonds": 0}, "structure_from_the_learned_potentials": {"cell_angstrom": [10.5, 10.5, 30.0], "elements": "O Si O O O O O O O O O O O Si Si Si O O Si Si O O O O Si Si O Si Si O Si O Si O O O O Si O Si Si O O O Si O O O O O Si O O O O O O O Si O Si O Si O O Si Si Si Si O O O Hf O O Hf Hf O O O O O O O O O O O O Hf O O O Hf O Hf O O O O O O Hf O Hf O O Hf Hf Hf O O Hf O O O Hf Hf O O O O Hf O Hf Hf O Hf O Hf O Hf O O Hf Hf O O O Hf O O O Hf Nd O O O O O Nd Nd O Mo O O O Nd Nd O O O O Nd O Mo O", "tags": "01100111000100001100110111110001100100111000001010010110000111100011001111121122222111212221111211212221112211212222112211212122112221122211121211111111111111111111111", "positions_angstrom": [[9.02, 7.674, 6.162], [8.515, 7.543, 12.208], [3.446, 6.079, 10.647], [6.569, 7.898, 8.772], [5.704, 0.952, 7.813], [2.214, 8.615, 12.428], [10.034, 7.298, 12.698], [2.69, 1.874, 9.344], [7.184, 9.766, 6.224], [5.627, 4.313, 5.596], [6.888, 3.154, 7.48], [0.928, 2.71, 11.153], [9.786, 10.264, 6.121], [10.114, 6.482, 6.5], [3.222, 9.884, 6.442], [6.782, 3.162, 5.852], [10.349, 10.117, 12.031], [1.932, 6.175, 13.169], [4.653, 4.762, 6.861], [9.652, 3.538, 6.136], [5.908, 6.395, 10.575], [0.913, 6.434, 10.703], [3.261, 10.345, 7.994], [5.678, 2.837, 9.874], [4.734, 6.044, 11.589], [2.13, 6.015, 9.729], [2.102, 0.592, 13.001], [0.6, 6.173, 12.272], [9.175, 4.836, 8.758], [6.327, 1.685, 5.362], [5.993, 0.391, 6.29], [7.26, 10.12, 10.31], [1.426, 9.971, 11.952], [0.166, 2.249, 5.995], [3.303, 5.57, 6.437], [10.42, 4.732, 12.58], [5.41, 5.811, 7.827], [2.508, 6.942, 6.854], [7.777, 1.617, 14.354], [5.105, 3.064, 11.393], [7.718, 8.84, 9.487], [2.224, 7.022, 8.446], [3.272, 8.268, 6.361], [9.987, 6.098, 8.092], [8.67, 9.215, 6.652], [1.891, 0.118, 5.82], [8.441, 7.839, 10.639], [4.352, 3.371, 7.698], [7.84, 8.699, 13.187], [10.084, 5.055, 5.69], [0.534, 0.724, 6.524], [9.691, 4.352, 10.165], [1.067, 7.062, 6.142], [1.973, 10.099, 10.416], [5.293, 4.585, 12.115], [8.748, 9.251, 8.274], [8.274, 3.358, 5.28], [9.363, 3.619, 7.719], [5.638, 2.512, 8.286], [3.489, 3.082, 11.384], [6.756, 1.544, 15.603], [4.397, 7.025, 12.85], [10.1, 3.567, 11.49], [4.597, 10.316, 5.722], [0.81, 0.624, 8.153], [6.348, 6.304, 9.027], [2.277, 3.057, 10.313], [2.878, 7.489, 13.368], [2.168, 0.381, 9.043], [7.698, 5.417, 9.022], [6.654, 3.11, 16.162], [2.035, 4.412, 9.429], [0.322, 7.535, 19.282], [7.352, 8.834, 21.071], [5.745, 6.261, 18.927], [2.089, 0.736, 24.287], [2.076, 10.217, 20.612], [0.28, 8.831, 20.961], [3.838, 7.135, 24.719], [3.838, 9.942, 24.659], [7.337, 9.944, 24.667], [7.34, 1.885, 24.718], [3.838, 4.693, 24.664], [7.352, 0.785, 20.45], [7.298, 3.618, 20.907], [8.209, 7.887, 15.843], [9.078, 4.739, 22.711], [0.464, 7.829, 17.22], [9.087, 7.461, 22.903], [9.088, 0.739, 24.29], [5.587, 9.987, 22.706], [5.288, 0.989, 15.305], [2.089, 1.088, 19.034], [5.584, 10.257, 20.563], [8.978, 8.866, 19.011], [2.089, 5.987, 24.292], [0.322, 0.885, 20.913], [1.906, 2.644, 15.06], [9.077, 9.988, 22.705], [7.313, 6.113, 20.949], [7.336, 4.695, 24.673], [5.587, 4.739, 22.71], [5.59, 0.738, 24.291], [2.106, 6.357, 18.859], [5.629, 4.879, 20.579], [3.899, 8.852, 21.046], [3.838, 1.883, 24.717], [0.339, 3.324, 23.191], [0.413, 2.315, 19.46], [2.091, 4.989, 20.559], [2.086, 4.735, 22.709], [9.54, 0.919, 18.708], [3.84, 8.573, 23.188], [2.089, 2.208, 22.9], [5.588, 7.46, 22.906], [2.086, 9.984, 22.704], [3.853, 7.586, 19.412], [9.081, 4.908, 20.556], [0.336, 9.943, 24.657], [0.339, 7.135, 24.717], [3.862, 3.572, 21.078], [3.832, 0.867, 20.945], [0.339, 8.572, 23.187], [5.16, 0.958, 18.776], [7.338, 3.328, 23.194], [9.108, 10.245, 20.549], [7.34, 7.137, 24.72], [3.839, 3.324, 23.191], [0.356, 3.581, 21.08], [7.349, 7.499, 19.536], [0.34, 1.884, 24.716], [9.087, 5.989, 24.294], [5.591, 2.211, 22.905], [7.372, 0.568, 16.8], [2.259, 6.985, 16.628], [5.589, 5.988, 24.295], [9.088, 2.212, 22.903], [0.337, 4.693, 24.662], [3.861, 6.071, 20.748], [3.734, 2.273, 19.496], [2.157, 8.823, 19.179], [2.088, 7.458, 22.902], [2.095, 3.576, 19.114], [7.338, 8.578, 23.191], [4.797, 9.948, 16.836], [7.633, 6.34, 12.93], [9.011, 6.376, 19.072], [2.798, 7.884, 14.911], [0.049, 0.527, 15.122], [9.336, 3.59, 19.011], [7.37, 2.288, 18.637], [9.488, 9.832, 16.857], [8.867, 2.763, 12.083], [1.734, 0.986, 14.788], [3.979, 7.63, 17.347], [6.484, 5.834, 15.11], [5.71, 8.489, 14.968], [7.292, 3.832, 13.589], [8.176, 0.487, 12.189], [2.66, 0.121, 16.025], [5.652, 8.833, 19.079], [6.031, 2.23, 12.376], [5.233, 3.661, 18.886], [5.033, 5.006, 16.884], [2.956, 5.22, 16.306], [7.055, 7.485, 14.605], [0.37, 6.07, 20.735]]}, "structure_after_r2SCAN": {"cell_angstrom": [10.5, 10.5, 30.0], "elements": "O Si O O O O O O O O O O O Si Si Si O O Si Si O O O O Si Si O Si Si O Si O Si O O O O Si O Si Si O O O Si O O O O O Si O O O O O O O Si O Si O Si O O Si Si Si Si O O O Hf O O Hf Hf O O O O O O O O O O O O Hf O O O Hf O Hf O O O O O O Hf O Hf O O Hf Hf Hf O O Hf O O O Hf Hf O O O O Hf O Hf Hf O Hf O Hf O Hf O O Hf Hf O O O Hf O O O Hf Nd O O O O O Nd Nd O Mo O O O Nd Nd O O O O Nd O Mo O", "tags": "01100111000100001100110111110001100100111000001010010110000111100011001111121122222111212221111211212221112211212222112211212122112221122211121211111111111111111111111", "positions_angstrom": [[9.02, 7.674, 6.162], [8.559, 7.517, 12.173], [3.48, 6.024, 10.615], [6.569, 7.898, 8.772], [5.704, 0.952, 7.813], [2.201, 8.552, 12.361], [10.073, 7.277, 12.695], [2.716, 1.864, 9.339], [7.184, 9.766, 6.224], [5.627, 4.313, 5.596], [6.888, 3.154, 7.48], [0.941, 2.693, 11.133], [9.786, 10.264, 6.121], [10.114, 6.482, 6.5], [3.222, 9.884, 6.442], [6.782, 3.162, 5.852], [10.362, 10.11, 12.078], [1.957, 6.137, 13.172], [4.653, 4.762, 6.861], [9.652, 3.538, 6.136], [5.93, 6.395, 10.577], [0.944, 6.397, 10.706], [3.261, 10.345, 7.994], [5.686, 2.839, 9.872], [4.756, 6.015, 11.57], [2.148, 5.991, 9.716], [2.168, 0.501, 13.032], [0.625, 6.137, 12.273], [9.175, 4.836, 8.758], [6.327, 1.685, 5.362], [5.993, 0.391, 6.29], [7.276, 10.097, 10.332], [1.438, 9.944, 11.96], [0.166, 2.249, 5.995], [3.303, 5.57, 6.437], [10.432, 4.698, 12.577], [5.41, 5.811, 7.827], [2.508, 6.942, 6.854], [7.891, 1.56, 14.261], [5.118, 3.05, 11.393], [7.726, 8.832, 9.488], [2.224, 7.022, 8.446], [3.272, 8.268, 6.361], [9.987, 6.098, 8.092], [8.67, 9.215, 6.652], [1.891, 0.118, 5.82], [8.482, 7.816, 10.606], [4.352, 3.371, 7.698], [7.884, 8.67, 13.151], [10.084, 5.055, 5.69], [0.534, 0.724, 6.524], [9.7, 4.355, 10.162], [1.067, 7.062, 6.142], [1.95, 10.116, 10.42], [5.335, 4.566, 12.113], [8.748, 9.251, 8.274], [8.274, 3.358, 5.28], [9.363, 3.619, 7.719], [5.638, 2.512, 8.286], [3.501, 3.087, 11.38], [6.892, 1.428, 15.52], [4.413, 7.007, 12.808], [10.112, 3.546, 11.472], [4.597, 10.316, 5.722], [0.81, 0.624, 8.153], [6.348, 6.304, 9.027], [2.292, 3.049, 10.3], [2.901, 7.464, 13.318], [2.168, 0.381, 9.043], [7.698, 5.417, 9.022], [6.781, 2.997, 16.086], [2.042, 4.392, 9.399], [0.521, 7.361, 19.137], [7.564, 8.655, 20.921], [5.957, 6.076, 18.773], [2.308, 0.555, 24.132], [2.286, 10.046, 20.465], [0.494, 8.661, 20.806], [4.057, 6.954, 24.564], [4.057, 9.761, 24.505], [7.556, 9.763, 24.512], [7.559, 1.704, 24.563], [4.058, 4.512, 24.51], [7.56, 0.61, 20.299], [7.509, 3.427, 20.752], [8.3, 7.825, 15.805], [9.298, 4.558, 22.556], [0.639, 7.695, 17.105], [9.306, 7.28, 22.749], [9.307, 0.558, 24.135], [5.806, 9.806, 22.551], [5.446, 0.84, 15.215], [2.295, 0.913, 18.912], [5.799, 10.078, 20.41], [9.174, 8.68, 18.877], [2.308, 5.806, 24.137], [0.523, 0.717, 20.774], [2.135, 2.538, 15.098], [9.297, 9.807, 22.55], [7.52, 5.932, 20.802], [7.556, 4.514, 24.518], [5.807, 4.558, 22.555], [5.809, 0.557, 24.136], [2.316, 6.196, 18.72], [5.844, 4.69, 20.426], [4.13, 8.673, 20.894], [4.057, 1.702, 24.562], [0.558, 3.143, 23.037], [0.608, 2.13, 19.31], [2.3, 4.812, 20.402], [2.305, 4.554, 22.554], [9.73, 0.725, 18.568], [4.06, 8.392, 23.034], [2.308, 2.027, 22.745], [5.808, 7.279, 22.751], [2.305, 9.803, 22.549], [4.071, 7.412, 19.27], [9.29, 4.721, 20.397], [0.555, 9.762, 24.502], [0.558, 6.954, 24.562], [4.081, 3.389, 20.922], [4.048, 0.697, 20.805], [0.558, 8.391, 23.032], [5.369, 0.769, 18.637], [7.558, 3.148, 23.039], [9.316, 10.071, 20.4], [7.559, 6.956, 24.565], [4.058, 3.143, 23.036], [0.565, 3.401, 20.922], [7.56, 7.316, 19.392], [0.559, 1.703, 24.561], [9.306, 5.808, 24.14], [5.81, 2.03, 22.75], [7.553, 0.442, 16.692], [2.466, 6.845, 16.518], [5.809, 5.807, 24.14], [9.308, 2.031, 22.748], [0.556, 4.512, 24.508], [4.08, 5.885, 20.59], [3.946, 2.09, 19.348], [2.385, 8.656, 19.044], [2.308, 7.277, 22.747], [2.3, 3.401, 18.965], [7.557, 8.397, 23.036], [4.996, 9.796, 16.751], [7.697, 6.29, 12.881], [9.218, 6.188, 18.925], [2.862, 7.89, 14.85], [0.263, 0.467, 15.276], [9.514, 3.395, 18.869], [7.574, 2.089, 18.529], [9.623, 9.637, 16.762], [8.87, 2.732, 12.037], [1.938, 0.884, 14.844], [4.191, 7.507, 17.208], [6.622, 5.716, 15.052], [5.787, 8.375, 14.917], [7.33, 3.752, 13.532], [8.23, 0.466, 12.17], [2.909, 0.019, 16.041], [5.879, 8.657, 18.921], [6.04, 2.206, 12.376], [5.475, 3.467, 18.742], [5.279, 4.848, 16.8], [3.212, 5.118, 16.153], [7.151, 7.398, 14.557], [0.578, 5.886, 20.581]]}, "notes_on_the_results": {"known_limit": "Where our DFT code holds a lanthanide's 4f shell in the core, it uses pslibrary's PAW files with an added f projector. That projector was set by agreement with VASP, so a repeat in VASP isn't wholly independent. "}, "run_times": ["melt and quench of 2 cells with the learned potential PET-MAD, 64 runs (167 atoms): 3,159 to 6,174 s each on 4 vCPUs (AMD EPYC).", "r²SCAN relaxation in our DFT code, 128 runs (167 atoms): 173 to 892 s each on 16 vCPUs (AMD EPYC, Intel Xeon).", "HSE06 single point in our DFT code, 4 runs (167 atoms): 528 to 905 s each on 16 vCPUs (AMD EPYC)."]}